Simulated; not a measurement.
{"formula": "GaTeF", "space_group": "Pm", "property": "point defect", "of": {"defect": "Si on Ga's site", "site": ["Ga", "1b", 0.1374, 0.5, 0.5249]}, "method": {"name": "HSE06 supercell at one k-point, with the atoms held where r²SCAN+rVV10 left them after a search in PBEsol, and corrected for its size", "program": "VASP 6.6.1, with our DFT code for the band gap and the permittivities, and pydefect 0.10.1 for the correction"}, "notes": ["Charges from +1 to −1 were calculated, in a supercell of 48 atoms whose images lie 10.5 Å apart. There, at one mean-value k-point, away from Γ, VASP relaxed twelve defect structures with PBEsol, and then, with r²SCAN+rVV10, the best at each charge that the defect held. A relaxation stops, often at its first step in the second functional, once it is predicted to gain under 4 meV more in the first or 8 meV in the second, and that gain is counted. One that runs out of steps may have up to 50 meV left. The size correction (after Kumagai and Oba) uses a static permittivity of 6.1 to 15.0 by axis. Of two sites it is on the one that is lowest at a charge of +1, by 0.09 eV in PBEsol. Its other charges were started only there, and on another site its levels may differ.", "Only the nearest neighbours are listed, so longer bonds may be left out.", "The remaining notes are on the crystal's structure and ground state.", "The gap in r²SCAN+rVV10 is typically 20 to 30% too narrow, by our tests.", "With spin–orbit coupling a gap in r²SCAN+rVV10 is usually too narrow, so it needn't be nearer the real one than the gap without."], "caution": "Some of these results are doubtful; see the notes after them.", "structure": {"cell": {"a": 5.238, "b": 4.129, "c": 6.545, "beta": 105.33}, "sites": [["Ga", "1a", 0, 0, 0], ["Ga", "1b", 0.1374, 0.5, 0.5249], ["Te", "1a", 0.8468, 0, 0.3501], ["Te", "1b", 0.2873, 0.5, 0.9383], ["F", "1a", 0.6996, 0, 0.7894], ["F", "1b", 0.4294, 0.5, 0.433]], "relaxed_in": "r²SCAN+rVV10", "starting_structure": "a calculated one from the Alexandria database"}, "values": {"host_band_gap_eV": 2.88, "stable_charges": null, "transition_levels": [{"charges": "+1/-1", "above_valence_band_eV": null, "below_conduction_band_eV": null}]}, "ground_state": {"method": "r²SCAN+rVV10", "program": "our DFT code", "energy_above_hull_meV_per_atom": 112, "magnetic_order": "none"}, "notes_on_the_results": {"notes": ["VASP then ran HSE06 on two of the defect's structures and on the perfect cell, with the atoms held. Those are the states that were stable in r²SCAN or might become so, and the hybrid hasn't tested any other charge. The valence-band top is the perfect cell's highest level, moved by r²SCAN's step from its k-point to the true top, and the gap of 2.9 eV is HSE06's by our DFT code. These values leave out spin–orbit coupling, which narrows the ground state's gap by 0.24 eV.", "As the Fermi level rises through the gap, the defect's charge seems to go from +1 to −1. (+1/−1) isn't settled: at a charge of 0, the search for a trapped electron found only one that has at most a quarter of its orbital on any one atom, and whose depth this method can't give. Such a carrier can still be a small polaron that one atom shares with its neighbours. By r²SCAN or r²SCAN+rVV10, with the self-interaction taken out, most that we examined had over two thirds of their orbital on seven atoms. Whatever that state's energy, the charges +1 and −1 cross 2.34 eV above the valence-band top and 0.54 eV below the conduction-band bottom, so the donor level is at least that deep. The charge of −1 may not be stable at all, since the state at a charge of 0 may lie lower.", "Counting from the valence-band top, the study from r²SCAN+rVV10's energies, in the same gap, has (+1/−1) unsettled at 2.19 eV.", "At a charge of +1, it has 1 F at 1.60 Å and 3 Te at 2.56 Å, where Ga had 1 F at 1.79 Å and 3 Te at 2.61 to 2.64 Å. At a charge of −1, it has 1 F at 1.66 Å and 1 Te at 2.75 Å, where Ga had 1 F at 1.79 Å and 3 Te at 2.61 to 2.64 Å (of which 2 Te are now 2.88 to 3.25 Å away), and lies 1.0 Å off the site, and one F atom has moved 1.4 Å off its site.", "HSE06 often makes so wide a gap too narrow, by a few tenths of an eV or, in the widest, by over 2 eV, so levels may lie further from one edge or both than is given, and one just inside the true gap may be missed.", "The remaining notes are on the crystal's structure and ground state.", "The crystal's relaxation moved far from the starting structure."], "on_the_method": {"known_error": "Twenty donors' levels were 0.13 eV from measured ones on average, but the eight deeper than 0.1 eV were 0.3 off and the worst 1.2."}}, "run_times": {"this_property": ["Our DFT code, r²SCAN single point, 2 runs (6 atoms): 7 s (72 k-points) and 14 s (280 k-points) on 4 vCPUs (AMD EPYC).", "Our DFT code, r²SCAN single point with band energies, 5 runs (6 atoms): from 7 s (72 k-points, bands at 10 k-points) to 14 s (150 k-points, bands at 4 k-points) on 4 vCPUs, summing to 47 s.", "Our DFT code, HSE06 single point with band energies (6 atoms, 72 k-points, bands at 3 k-points): 42 s on 16 vCPUs (AMD EPYC).", "Our DFT code, r²SCAN DFPT Γ-point phonons, permittivity and Born charges with their ground state (6 atoms, 120 k-points, further k-points of its own for the field's response): 24 s on 16 vCPUs (AMD EPYC).", "pydefect, finite-size charge corrections, 21 runs: 2 to 3 s each on 4 vCPUs, summing to 51 s.", "Its runs, timed or not, include those on the perfect crystal, and the semilocal search for the defect's structures."]}}